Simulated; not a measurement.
{"formula": "BaCuO2", "space_group": "Cmcm", "property": "electronic permittivity and Born charges", "method": {"name": "HSE06 perturbation theory, with the ions held, on the structure from r²SCAN, in its magnetic order and averaged over that order's domains", "program": "dft", "known_error": "In our tests of HSE06 on 15 magnetic insulators, beside four in which it gave no value or didn't finish, the electronic permittivity was typically 6% from the measured one, and no crystal's mean error was much over 10%, except in two compounds of Eu, whose values were 20 and 51% too high."}, "notes": ["The indices and the reflectance, at normal incidence, hold well below the gap and above the vibrations, and the polarisability is by Clausius and Mossotti's relation. A single permittivity is a mean over directions, and the single index and the reflectance follow from the mean electronic permittivity. The principal indices are listed lowest first, and the birefringence is their spread.", "Tensors have x along a and y in the plane of a and b, and a Born tensor is that of the atom at its site's listed position, with a row for each direction of the field.", "The structure's stability wasn't tested in HSE06.", "The remaining notes are on the crystal's structure and ground state.", "r²SCAN can choose the wrong magnetic order, or give one to a crystal that really has none."], "caution": "Some of these results are doubtful; see the notes after them.", "values": {"electronic_permittivity": 4.06, "refractive_index": 2.01, "principal_refractive_indices": [1.903, 2.009, 2.125], "birefringence": 0.223, "reflectance_below_the_gap": 0.113, "electronic_polarisability_Å3_per_formula_unit": 7.81, "electronic_permittivity_tensor": [[4.03, 0, 0], [0, 3.62, 0], [0, 0, 4.52]], "born_charges_e": [{"site": "Ba", "mean": 2.79, "tensor": [[2.77, 0, 0], [0, 3.14, 0], [0, 0, 2.47]]}, {"site": "Cu", "mean": 1.34, "tensor": [[1.55, 0, 0], [0, 0.58, 0.68], [0, 1.17, 1.91]]}, {"site": "O", "mean": -2.07, "tensor": [[-2.16, -0.25, 0], [-0.11, -1.86, 0], [0, 0, -2.19]]}]}, "structure": {"cell": {"a": 5.884, "b": 9.268, "c": 4.752}, "sites": [["Ba", "4c", 0, 0.3487, 0.25], ["Cu", "4a", 0, 0, 0], ["O", "8g", 0.2247, 0.0891, 0.25]], "relaxed_in": "r²SCAN", "starting_structure": "a calculated one from the Alexandria database"}, "ground_state": {"method": "r²SCAN", "program": "dft", "energy_above_hull_meV_per_atom": 21, "magnetic_order": "antiferromagnetic"}, "notes_on_the_results": {"notes": ["Where the gap without exact exchange is narrow or closed, as it is here, HSE06's electronic permittivity can be far off.", "The remaining notes are on the crystal's structure and ground state.", "The crystal lies 21 meV per atom above another structure of this formula, one from the Materials Project in space group Cmcm too but with its atoms arranged differently.", "Without a U, the gap in r²SCAN of a compound with moments on an open d shell can be several times too narrow."]}, "run_times": {"this_property": ["HSE06 single point (16 atoms, 36 k-points, spin-polarised): 34 s on 16 vCPUs (AMD EPYC).", "HSE06 DFPT permittivity and Born charges with their ground state (16 atoms, 36 k-points, further k-points of its own for the field's response, spin-polarised): 5.1 min on 32 vCPUs (AMD EPYC).", "Together these used 2.9 vCPU-hours."]}}